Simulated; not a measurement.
{"formula": "La2MgTiO6", "space_group": "P2_1/c", "property": "an insulator's quasiparticle gap, as photoemission measures it", "method": {"name": "G₀W₀, starting from the crystal as relaxed in r²SCAN", "program": "dft", "settings": {"start": "HSE06"}, "as_run": ["G₀W₀ from HSE06, by the DFT code, on the structure that r²SCAN relaxed in the DFT code, with the screening's full dependence on frequency and without spin–orbit coupling or phonons. G₀W₀'s gap includes the effect of the self-energy's off-diagonal terms."], "by_quantity": ["band gap, least direct gap: G₀W₀ from HSE06"], "in_general": "One step of many-body perturbation theory corrects a starting functional's band edges for screened exchange and correlation. Excitons, phonons and spin–orbit coupling, which usually lower absorption edges, are left out. Started from r²SCAN it averaged 0.1 eV above 24 simple solids' measured gaps, and started from HSE06 0.3, scattering by 0.2. Those tests extrapolated the basis, where this calculation takes the DFT code's correction for it, and their errors needn't hold where compact d or f levels form a band edge. None of these tests had the self-energy's off-diagonal terms. The DFT code calculates the quasiparticle levels. Our own scripts extrapolate them in k-points, apply the DFT code's correction for the incomplete basis and the effect of its off-diagonal terms, interpolate the corrections onto the crystal's denser bands, and for heavy atoms may estimate spin–orbit coupling from its effect in r²SCAN."}, "caution": "Some of these results are doubtful; see the notes after them.", "structure": {"cell": {"a": 5.558, "b": 5.588, "c": 9.624, "beta": 125.19}, "sites": [["La", "4e", 0.2562, 0.0323, 0.7495], ["Mg", "2a", 0, 0, 0], ["Ti", "2d", 0.5, 0, 0.5], ["O", "4e", 0.1795, 0.0172, 0.257], ["O", "4e", 0.2632, 0.7084, 0.0403], ["O", "4e", 0.3342, 0.221, 0.042]], "relaxed_in": "r²SCAN", "starting_structure": "a measured one from the Crystallography Open Database"}, "values": {"band_gap_by_G₀W₀_from_HSE06_in_eV": 5.65, "least_direct_gap_by_G₀W₀_from_HSE06_in_eV": 5.65, "excess_of_the_least_direct_gap_over_the_band_gap_by_G₀W₀_from_HSE06_in_eV": 0}, "notes_on_the_results": {"notes": ["G₀W₀ from HSE06, by the DFT code, on the structure that r²SCAN relaxed in the DFT code, with the screening's full dependence on frequency and without spin–orbit coupling or phonons. G₀W₀'s gap includes the effect of the self-energy's off-diagonal terms.", "Band gap by G₀W₀: 5.65 eV, direct, at Γ. Other k-points, in another valley or along a flat band, lie so near an edge in energy that whether the gap is direct is too close to tell. Taken at face value, the valence band is 0.04 eV lower at a point near k = (0.25, 0, −0.25) than at Γ. Here k is in the reciprocal axes of the conventional cell.", "In HSE06, G₀W₀'s two edge states lie 4.94 eV apart. With bare exact exchange in place of HSE06's exchange and correlation they would lie 15.8 eV apart, so screening and the bands' mixing together take back 10.2 eV. The quasiparticles' weights Z are 0.79 at the top and 0.79 at the bottom.", "Convergence: 32 k-points, with the screening and the empty bands cut off at 100 eV, give an unconverged 5.67 eV between the two states that form the edges once the basis is corrected, but before the bands mix. Extrapolating the mesh, from 8 and 32 points, changes that by −0.01 eV. The DFT code's own correction for the incomplete basis, taken from two further runs on that finer mesh, one without it and one with it and with the program's own choice of bands and screening cutoff, changes it by −0.01 eV. The self-energy's off-diagonal terms, which let the bands mix, are from one more run on that mesh, with more bands, and change the gap by −0.01 eV. The numerical error is about ±0.26 eV, mostly from the basis. That error's share from the basis isn't measured for this crystal, but is taken as 40% of the correction, and at least 0.25 eV. That of the mixing is taken as 1% of the gap.", "HSE06 can mix the empty f levels of La with the d levels, which the off-diagonal terms can undo. The weights Z, the gaps between the same states and any remark on the bands' order are for the states before they mix. The compact d and f levels of La and Ti converge very slowly with the basis in GW, so where they form a band edge, the gap rests on the DFT code's correction for that basis, and may be off by a few tenths of an eV. But its accuracy isn't established for Ti, where the error may be larger. Spin–orbit coupling changes r²SCAN's gap by under 0.02 eV.", "The self-energy's off-diagonal terms, which G₀W₀ usually leaves out, are included here."], "on_the_method": {"caveats": ["HSE06 can mix the empty f levels of La with the d levels, which the off-diagonal terms can undo. The weights Z, the gaps between the same states and any remark on the bands' order are for the states before they mix. The compact d and f levels of La and Ti converge very slowly with the basis in GW, so where they form a band edge, the gap rests on the DFT code's correction for that basis, and may be off by a few tenths of an eV. But its accuracy isn't established for Ti, where the error may be larger.", "The self-energy's off-diagonal terms, which G₀W₀ usually leaves out, are included here.", "The numerical error is about ±0.26 eV, mostly from the basis. That error's share from the basis isn't measured for this crystal, but is taken as 40% of the correction, and at least 0.25 eV. That of the mixing is taken as 1% of the gap."], "uncertainty_of_the_calculation": {"band gap": "0.26 eV"}}}, "run_times": {"this_calculation": ["G₀W₀@HSE06 quasiparticle energies with their ground state (20 atoms, 8 k-points, 635 bands, 100 eV screening cutoff): 81 min on 4 vCPUs (AMD EPYC).", "G₀W₀@HSE06 quasiparticle energies with their ground state (20 atoms, 32 k-points, 635 bands, 100 eV screening cutoff): 25 min on 16 vCPUs (AMD EPYC).", "G₀W₀@HSE06 quasiparticle energies without the basis correction, with their ground state (20 atoms, 32 k-points, 635 bands, 100 eV screening cutoff): 5.6 min on 4 vCPUs (Intel Xeon).", "G₀W₀@HSE06 quasiparticle energies with the basis correction, with their ground state (20 atoms, 32 k-points, 472 bands, 100 eV screening cutoff): 6.5 min on 4 vCPUs (Intel Xeon).", "G₀W₀@HSE06 quasiparticle energies with the basis correction and off-diagonal terms, with their ground state (20 atoms, 32 k-points, 597 bands, 100 eV screening cutoff): 27 min on 4 vCPUs (Intel Xeon).", "r²SCAN single point with band energies (20 atoms, 36 k-points, bands at 8 k-points): 36 s on 4 vCPUs (Intel Xeon).", "r²SCAN+SOC single point with band energies (20 atoms, 36 k-points, with a search for the band edges over many further k-points): 3.1 min on 16 vCPUs (AMD EPYC).", "Together these used 15 vCPU-hours."]}}